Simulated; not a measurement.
{"series": "Crystals in Cmcm with 4 In, 2 Ir and 2 X in the primitive cell: Hall coefficients", "what_changes": "the element X, and at times its site or the structure's type", "about": "These values are gathered from the members' own records, and the series may have further members that aren't given here. A pair of members is compared in the methods that have both. The methods disagree on it if two put it in opposite orders, each by more than any stated margin, and it's otherwise too close to tell if one is within that margin. Signs are counted likewise. A percentage is null where the mean size is within the margin. Agreement between methods doesn't show that they're right.", "quantities": [{"quantity": "the mean weak-field Hall coefficient at 295 K, for equal mean free paths, in 1e-10 m³/C", "methods_and_checks": ["Plane-wave PAW DFT, on perfect crystals at zero pressure, some of which may really be disordered, or stable only at another pressure or temperature. The main method is r²SCAN. Every method takes the main one's 0 K lattice. The transport is semiclassical, and the scattering isn't calculated: all states are assumed to have equal paths. The mean is a third of the Hall tensor's trace, and is negative for electrons. Our Hall coefficients missed their lab check, which was fixed beforehand for equal paths. In 15 nonmagnetic compounds at room temperature, two of them silicides and none an aluminide, the main method's differed from the measured ones by a median 59%, with one sign wrong, and 5 of 14 elements' signs were wrong too. For equal times the compounds' differed by 57%, with no sign wrong. With the phonons' own scattering they differed by 39%, with no sign wrong, in the 14 that gave a value. Most of the measurements are of films or were read off figures, and three doubtful ones were left out. Other studies of three of our worst misses, which we looked for only afterwards, differ from those used by up to tenfold and lie nearer to ours, so these figures may overstate our errors up to twofold."], "members": [{"member": "SrIrIn2 (Cmcm)", "note": "In HSE06 the program warned of a possible lower state, with a gap or unpaired spins, though true metals can get that warning too. None was searched for. The mean Hall coefficient's sign depends on the scattering: r²SCAN's for equal paths is the opposite of that for equal times, and so may be wrong. In r²SCAN its bands' parts of the mean Hall coefficient for equal paths nearly cancel, so unequal scattering could change even its sign. In r²SCAN its ρλ differs 2.6-fold between directions, so a polycrystal's Hall coefficient can lie far from this mean.", "r²SCAN": -0.901, "PBEsol": -0.774, "LAK": -0.534, "HSE06": -1.67, "r²SCAN with spin–orbit coupling": -0.675}, {"member": "BaIrIn2 (Cmcm)", "note": "In HSE06 the program warned of a possible lower state, with a gap or unpaired spins, though true metals can get that warning too. None was searched for. For a field along at least one axis, the Hall coefficient's sign depends on the scattering. In r²SCAN its ρλ differs 2.1-fold between directions, so a polycrystal's Hall coefficient can lie far from this mean.", "r²SCAN": 1.68, "PBEsol": 1.21, "LAK": 2.36, "HSE06": 1.18, "r²SCAN with spin–orbit coupling": 2.19}, {"member": "LaIrIn2 (Cmcm)", "note": "The mean Hall coefficient's sign depends on the scattering: r²SCAN's for equal paths is the opposite of that for equal times, and so may be wrong.", "r²SCAN": -2.25, "PBEsol": -2.13, "LAK": -2.3, "HSE06": -2.05, "r²SCAN with spin–orbit coupling": -2.75}], "agreement": {"margin": 0.05, "all methods": {"on_each_member's_sign": {"agree": 3, "disagree": 0}, "on_each_pair's_order": {"agree": 3, "disagree": 0}}, "PBEsol against r²SCAN": {"on_each_member's_sign": {"agree": 3, "disagree": 0}, "on_each_pair's_order": {"agree": 3, "disagree": 0}, "mean_difference": -0.0743, "mean_absolute_difference_as_percent_of_the_mean_size": 14.8, "mean_absolute_difference_in_changes_between_members_as_percent_of_their_mean_size": 15.2}, "LAK against r²SCAN": {"on_each_member's_sign": {"agree": 3, "disagree": 0}, "on_each_pair's_order": {"agree": 3, "disagree": 0}, "mean_difference": 0.332, "mean_absolute_difference_as_percent_of_the_mean_size": 22.7, "mean_absolute_difference_in_changes_between_members_as_percent_of_their_mean_size": 18.6}, "HSE06 against r²SCAN": {"on_each_member's_sign": {"agree": 3, "disagree": 0}, "on_each_pair's_order": {"agree": 3, "disagree": 0}, "mean_difference": -0.356, "mean_absolute_difference_as_percent_of_the_mean_size": 30.4, "mean_absolute_difference_in_changes_between_members_as_percent_of_their_mean_size": 24.7}, "r²SCAN with spin–orbit coupling against r²SCAN": {"on_each_member's_sign": {"agree": 3, "disagree": 0}, "on_each_pair's_order": {"agree": 3, "disagree": 0}, "mean_difference": 0.0787, "mean_absolute_difference_as_percent_of_the_mean_size": 25.6, "mean_absolute_difference_in_changes_between_members_as_percent_of_their_mean_size": 25.7}}}, {"quantity": "the mean weak-field Hall coefficient at 295 K, for equal relaxation times, in 1e-10 m³/C", "methods_and_checks": ["Plane-wave PAW DFT, on perfect crystals at zero pressure, some of which may really be disordered, or stable only at another pressure or temperature. The main method is r²SCAN. Every method takes the main one's 0 K lattice. The transport is semiclassical, and the scattering isn't calculated: all states are assumed to have equal times. The mean is a third of the Hall tensor's trace, and is negative for electrons. Our Hall coefficients missed their lab check, which was fixed beforehand for equal paths. In 15 nonmagnetic compounds at room temperature, two of them silicides and none an aluminide, the main method's differed from the measured ones by a median 59%, with one sign wrong, and 5 of 14 elements' signs were wrong too. For equal times the compounds' differed by 57%, with no sign wrong. With the phonons' own scattering they differed by 39%, with no sign wrong, in the 14 that gave a value. Most of the measurements are of films or were read off figures, and three doubtful ones were left out. Other studies of three of our worst misses, which we looked for only afterwards, differ from those used by up to tenfold and lie nearer to ours, so these figures may overstate our errors up to twofold."], "members": [{"member": "SrIrIn2 (Cmcm)", "note": "In HSE06 the program warned of a possible lower state, with a gap or unpaired spins, though true metals can get that warning too. None was searched for. The mean Hall coefficient's sign depends on the scattering: r²SCAN's for equal paths is the opposite of that for equal times, and so may be wrong. In r²SCAN its bands' parts of the mean Hall coefficient for equal paths nearly cancel, so unequal scattering could change even its sign. In r²SCAN its ρλ differs 2.6-fold between directions, so a polycrystal's Hall coefficient can lie far from this mean.", "r²SCAN": 0.563, "PBEsol": 0.269, "LAK": 0.671, "HSE06": 0.277, "r²SCAN with spin–orbit coupling": 1.58}, {"member": "BaIrIn2 (Cmcm)", "note": "In HSE06 the program warned of a possible lower state, with a gap or unpaired spins, though true metals can get that warning too. None was searched for. For a field along at least one axis, the Hall coefficient's sign depends on the scattering. In r²SCAN its ρλ differs 2.1-fold between directions, so a polycrystal's Hall coefficient can lie far from this mean.", "r²SCAN": 3.06, "PBEsol": 2.37, "LAK": 3.38, "HSE06": 2.9, "r²SCAN with spin–orbit coupling": 4.35}, {"member": "LaIrIn2 (Cmcm)", "note": "The mean Hall coefficient's sign depends on the scattering: r²SCAN's for equal paths is the opposite of that for equal times, and so may be wrong.", "r²SCAN": 0.291, "PBEsol": 0.18, "LAK": 0.48, "HSE06": 0.744, "r²SCAN with spin–orbit coupling": -1.0}], "agreement": {"margin": 0.05, "all methods": {"on_each_member's_sign": {"agree": 2, "disagree": 1}, "on_each_pair's_order": {"agree": 2, "disagree": 1}}, "PBEsol against r²SCAN": {"on_each_member's_sign": {"agree": 3, "disagree": 0}, "on_each_pair's_order": {"agree": 3, "disagree": 0}, "mean_difference": -0.365, "mean_absolute_difference_as_percent_of_the_mean_size": 28.0, "mean_absolute_difference_in_changes_between_members_as_percent_of_their_mean_size": 20.9}, "LAK against r²SCAN": {"on_each_member's_sign": {"agree": 3, "disagree": 0}, "on_each_pair's_order": {"agree": 3, "disagree": 0}, "mean_difference": 0.206, "mean_absolute_difference_as_percent_of_the_mean_size": 15.8, "mean_absolute_difference_in_changes_between_members_as_percent_of_their_mean_size": 7.7}, "HSE06 against r²SCAN": {"on_each_member's_sign": {"agree": 3, "disagree": 0}, "on_each_pair's_order": {"agree": 2, "disagree": 1}, "mean_difference": 0.00233, "mean_absolute_difference_as_percent_of_the_mean_size": 23.0, "mean_absolute_difference_in_changes_between_members_as_percent_of_their_mean_size": 26.7}, "r²SCAN with spin–orbit coupling against r²SCAN": {"on_each_member's_sign": {"agree": 2, "disagree": 1}, "on_each_pair's_order": {"agree": 3, "disagree": 0}, "mean_difference": 0.339, "mean_absolute_difference_as_percent_of_the_mean_size": 91.9, "mean_absolute_difference_in_changes_between_members_as_percent_of_their_mean_size": 93.2}}}, {"quantity": "the transverse magnetoresistance at 295 K, in 10 T and for a path of 10 nm, in %", "methods_and_checks": ["Plane-wave PAW DFT, on perfect crystals at zero pressure, some of which may really be disordered, or stable only at another pressure or temperature. The main method is r²SCAN. Every method takes the main one's 0 K lattice. The transport is semiclassical, and the scattering isn't calculated: all states are assumed to have equal paths. It's a mean over three axes at right angles, and has no lab check."], "members": [{"member": "SrIrIn2 (Cmcm)", "note": "In HSE06 the program warned of a possible lower state, with a gap or unpaired spins, though true metals can get that warning too. None was searched for.", "r²SCAN": 2.3, "PBEsol": 2.5, "LAK": 2.3, "HSE06": 2.2, "r²SCAN with spin–orbit coupling": 2.0}, {"member": "BaIrIn2 (Cmcm)", "note": "In HSE06 the program warned of a possible lower state, with a gap or unpaired spins, though true metals can get that warning too. None was searched for.", "r²SCAN": 2.8, "PBEsol": 2.9, "LAK": 2.8, "HSE06": 2.7, "r²SCAN with spin–orbit coupling": 2.5}, {"member": "LaIrIn2 (Cmcm)", "r²SCAN": 1.5, "PBEsol": 1.6, "LAK": 1.5, "HSE06": 1.7, "r²SCAN with spin–orbit coupling": 1.7}], "agreement": {"margin": 0.01, "all methods": {"on_each_member's_sign": {"agree": 3, "disagree": 0}, "on_each_pair's_order": {"agree": 3, "disagree": 0}}, "PBEsol against r²SCAN": {"on_each_member's_sign": {"agree": 3, "disagree": 0}, "on_each_pair's_order": {"agree": 3, "disagree": 0}, "mean_difference": 0.133, "mean_absolute_difference_as_percent_of_the_mean_size": 6.1, "mean_absolute_difference_in_changes_between_members_as_percent_of_their_mean_size": 7.7}, "LAK against r²SCAN": {"on_each_member's_sign": {"agree": 3, "disagree": 0}, "on_each_pair's_order": {"agree": 3, "disagree": 0}, "mean_difference": 0.0, "mean_absolute_difference_as_percent_of_the_mean_size": 0.0, "mean_absolute_difference_in_changes_between_members_as_percent_of_their_mean_size": 0.0}, "HSE06 against r²SCAN": {"on_each_member's_sign": {"agree": 3, "disagree": 0}, "on_each_pair's_order": {"agree": 3, "disagree": 0}, "mean_difference": 0.0, "mean_absolute_difference_as_percent_of_the_mean_size": 6.1, "mean_absolute_difference_in_changes_between_members_as_percent_of_their_mean_size": 23.1}, "r²SCAN with spin–orbit coupling against r²SCAN": {"on_each_member's_sign": {"agree": 3, "disagree": 0}, "on_each_pair's_order": {"agree": 3, "disagree": 0}, "mean_difference": -0.133, "mean_absolute_difference_as_percent_of_the_mean_size": 12.1, "mean_absolute_difference_in_changes_between_members_as_percent_of_their_mean_size": 38.5}}}]}